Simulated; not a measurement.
{"formula": "HfZr4TiSi4", "space_group": "P4/m", "property": "magnetic ground state among collinear orders", "method": {"name": "r²SCAN", "program": "dft", "known_error": "On metals with no moment on V to Ni or in an f shell in our tests, it told rightly whether a magnet has a net moment or is an antiferromagnet in 4 of 7, gave moments to 7 of 18 that have no magnetic order, and made weak magnets' moments several times too large. Its competing phases and elements may have used any of our builds. Put on one zero, their energies agreed within 0.13 meV per atom in nine of ten, but about one magnetic run in fifty ended in another state."}, "notes": ["The moments are spins alone, and a site's is that within a sphere whose radius is about 0.4 of its atom's shortest bond.", "The values with spin–orbit coupling rest on a further run, with no atom moved and the spins started along c. All the others leave it out.", "r²SCAN can give a metal moments that are too large, or that the real one lacks, and can choose the wrong order."], "caution": "Some of these results are doubtful; see the notes after them.", "values": {"magnetic_order": "antiferromagnetic", "kind_of_order_is_decided_in_this_method": true, "net_moment_μB_per_formula_unit": 0.0, "site_moments_μB": {"Ti": [0.84, -0.84]}, "with_spin_orbit": {"sizes_of_spin_moments_μB": {"Ti": 0.83}}, "without_it_on_the_same_k_points": {"sizes_of_spin_moments_μB": {"Ti": 0.83}}, "list_of_orders": [{"order": "the ground state's order (spins opposed in all of the Ti–Ti pairs at 3.74 Å and none at 6.96 Å)", "energy_meV_per_magnetic_atom": -34}, {"order": "spins opposed in half of the Ti–Ti pairs at 3.74 Å and none at 6.96 Å", "energy_meV_per_magnetic_atom": -25}, {"order": "spins opposed in all of the Ti–Ti pairs at 3.74 Å and half at 6.96 Å", "energy_meV_per_magnetic_atom": -22}, {"order": "spins opposed in all of the Ti–Ti pairs at 3.74 Å and all at 6.96 Å", "energy_meV_per_magnetic_atom": -9.4}, {"order": "parallel spins (0.7 μB on Ti)", "energy_meV_per_magnetic_atom": 0}]}, "structure": {"cell": {"a": 6.968, "c": 3.737}, "sites": [["Hf", "1a", 0, 0, 0], ["Zr", "4k", 0.1755, 0.3283, 0.5], ["Ti", "1c", 0.5, 0.5, 0], ["Si", "4j", 0.1252, 0.623, 0]], "relaxed_in": "r²SCAN", "starting_structure": "a calculated one, made by putting other elements into a structure from the Materials Project or the Crystallography Open Database and relaxing it with the learned potential PET-OMat"}, "ground_state": {"method": "r²SCAN", "program": "dft", "energy_above_hull_meV_per_atom": 15}, "notes_on_the_results": {"notes": ["By their coarse meshes of k-points, the list's energies can be several meV off.", "Spins are opposed in all of the Ti–Ti pairs at 3.74 Å. The spins form alternating (001) layers, 3.7 Å apart.", "This is the lowest state found from nine collinear starts. The list's distances and energies, per Ti, are from rougher runs with fewer k-points, on the structure relaxed from parallel spins. With the two compared states relaxed and with the full k-points, this state lies 35 meV per Ti below parallel spins. The list leaves out further states, from +0.9 up."]}}